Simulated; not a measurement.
{"formula": "Hf2Ga3", "space_group": "Fdd2", "property": "optical response and colour of a metal", "method": {"name": "r²SCAN", "program": "dft", "known_error": "In our tests on 21 metals, its reflectance near 633 nm missed the measured one by 4 percentage points in the median, but by 19 to 28 in copper, TiN and AuAl₂, and in an earlier test by 38 in VN."}, "notes": ["The spectrum is that of independent particles, without local fields or spin–orbit coupling. The free electrons' damping isn't calculated, but taken as 0.1 eV. The transitions between bands are smeared by 0.1 eV, and their lifetimes, which would smooth peaks and dips, are left out.", "A reflectance is a flat surface's at normal incidence, and the colour is that of its mirror reflection in daylight. They and ε are means over polarisations. The film is free-standing and has that mean ε, and the sunlight is AM1.5G. The sphere is far smaller than the wavelength, and a value for a range is a mean over photon energy. The dip is the lowest clear local minimum from 390 to 750 nm, and its place is only rough.", "The lowest plasmon is taken as the first energy at which ε₁ rises through zero with an ε₂ under 2, or under 5 if that zero is sharp. The strongest peak of energy loss can lie far higher. Over 8 eV ε₁ often grazes zero, so the plasmon can be many eV wide, and another zero could have counted. Its energy hasn't been tested against measurement."], "structure": {"cell": {"a": 9.363, "b": 13.62, "c": 5.449}, "sites": [["Hf", "16b", 0.0689, 0.1977, 0], ["Ga", "8a", 0, 0, 0.1327], ["Ga", "16b", 0.0699, 0.1155, 0.5102]], "relaxed_in": "r²SCAN", "starting_structure": "a measured one from the Crystallography Open Database"}, "values": {"unscreened_plasma_energy_of_free_electrons_eV": 3.53, "least_unscreened_plasma_energy_over_polarisations_eV": 2.9, "polarisation_of_plasmon_and_onset": "along c", "lowest_plasmon_eV": 16.25, "interband_onset_eV": null, "reflectance_percent": {"450 nm": 49, "550 nm": 52, "633 nm": 53, "650 nm": 53}, "permittivity_at_633_nm": {"ε1": 5.7, "ε2": 23}, "dip_in_reflectance": {"wavelength_nm": 420, "reflectance_percent": 46}, "interband_ε2": {"0.5 eV": 52, "0.75 eV": 35, "1 eV": 25, "1.25 eV": 24, "1.5 eV": 25, "2 eV": 23, "3 eV": 16, "5 eV": 12}, "colour_CIELAB": {"L*": 77, "a*": 0, "b*": 3, "C*": 3}, "sunlight_absorbed_by_an_opaque_piece_percent": 46, "daylight_through_a_10_nm_film_percent": 21, "width_of_hyperbolic_range_eV": 0.0, "absorption_of_a_small_sphere_in_water_um2_per_um3": {"400 to 700 nm": 12, "700 to 1350 nm": 5.0}, "mean_interband_ε2_from_800_to_2500_nm": 30}, "ground_state": {"method": "r²SCAN", "program": "dft", "energy_above_hull_meV_per_atom": 0, "magnetic_order": "none"}, "notes_on_the_results": {"notes": ["The free electrons' plasma energy is 3.53 eV (3.3 along a, 2.9 along b and 4.3 along c). The plasmon is given for light polarised along c, where the crystal conducts best. That polarisation's ε₁ first rises through zero at 1.02 eV, but with an ε₂ of 23 that is too damped to count as a plasmon. The lowest zero that is sharp, or has little loss, is the plasmon at 16.25 eV.", "For light polarised along c, the ε₂ of the transitions between bands is already over 1 at 0.3 eV, the lowest energy that is looked at, so no onset is given. A clear window, in which it stays under 1 just above the plasmon, is looked for only where the plasmon lies under 5 eV.", "At 633 nm, depending on the polarisation, it reflects 53% along a, 54% along b and 51% along c, a contrast of 3 points.", "The absorption of a small sphere of it in water has no strong, clear peak between 0.5 and 5 eV, but rises to 44 μm² per μm³ by 5 eV. The sphere's plasmon needs ε₁ near −3.5 and a small ε₂.", "From 0.70 eV to 1.01 eV, ε₁ is negative for one polarisation and positive for another, and that is the widest of several such stretches. But to count as hyperbolic it has to be larger in size than ε₂ in both, and no such range is 0.05 eV wide. Within that stretch it comes nearest at 0.94 eV, where ε is −1.1 + 33i along a, 6.7 + 28i along b and −5.9 + 24i along c."]}, "run_times": {"this_property": ["r²SCAN single point with independent-particle optics (10 atoms, 384 k-points, 72 empty bands): 29 min on 4 vCPUs (AMD EPYC)."]}}